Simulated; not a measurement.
{"formula": "Cu4P3Se4", "space_group": "P-1", "property": "surface energy and band edges", "of": {"face": "(0 1 1)", "termination": "Se, with Cu at 0.28 Å beneath it as cut"}, "method": {"name": "r²SCAN on a slab, with HSE06 for the band edges that are marked so", "program": "dft", "known_error": "In our tests on ten faces, ionisation energies were on average 0.4 eV off in HSE06 and 0.8 in r²SCAN, and up to 1.1 and 1.7 too low (MgO), and seven faces' affinities 0.3 and 0.4 eV off on average, and up to 0.9 and 1.2; the surface energy is untested."}, "notes": ["The cut breaks 5.7 Cu–Se (2.57 to 2.66 Å) bonds per nm², for the two new faces together.", "The slab is bare and stoichiometric. A learned potential (PET-OMat) chose its cut and starting positions, from which r²SCAN relaxed it, with its middle held. A reconstruction may have been missed.", "The remaining notes are on the crystal's structure and ground state.", "r²SCAN puts Cu's and Ag's filled d levels too high, so such a compound's gap is typically 0.6 to 1.1 eV too narrow, and can close."], "caution": "Some of these results are doubtful; see the notes after them.", "values": {"surface_energy_J_per_m2": 0.11, "ionisation_energy_eV": 4.92, "electron_affinity_eV": 3.85, "ionisation_energy_hse06_eV": 5.35, "electron_affinity_hse06_eV": 3.66, "gap_at_face_eV": 1.07, "tensile_surface_stress_averaged_over_directions_N_per_m": 0.1, "outer_atoms_move_out_from_slab_middle_A": {"Se": 0.07}}, "structure": {"cell": {"a": 6.439, "b": 7.077, "c": 10.609, "alpha": 73.28, "beta": 75.19, "gamma": 77.37}, "sites": [["Cu", "2i", 0.1144, 0.0857, 0.0931], ["Cu", "2i", 0.1472, 0.5102, 0.2572], ["Cu", "2i", 0.295, 0.7882, 0.6907], ["Cu", "2i", 0.3739, 0.1213, 0.2552], ["P", "2i", 0.096, 0.0255, 0.5678], ["P", "2i", 0.1527, 0.3932, 0.9779], ["P", "2i", 0.3328, 0.5604, 0.0466], ["Se", "2i", 0.1943, 0.8424, 0.2917], ["Se", "2i", 0.2315, 0.4522, 0.7527], ["Se", "2i", 0.2904, 0.275, 0.4373], ["Se", "2i", 0.2925, 0.878, 0.9089]], "relaxed_in": "r²SCAN", "starting_structure": "a calculated one from the Materials Cloud three-dimensional crystals database, as copied in the data set Massive Atomic Diversity", "slab": {"atoms": 66, "thickness_A": 19.0, "surface_cell": {"a": 6.44, "b": 10.93, "gamma": 96.1}}}, "ground_state": {"method": "r²SCAN", "program": "dft", "energy_above_hull_meV_per_atom": 7, "magnetic_order": "none"}, "notes_on_the_results": {"notes": ["The face is weakly bound and r²SCAN lacks long-range dispersion forces, so its surface energy may be too low."]}, "run_times": {"this_property": ["The learned potential PET-OMat, first guess at the structure, which DFT may not use (22 atoms): 15 s on 4 vCPUs (AMD EPYC).", "The learned potential PET-OMat, screening and relaxations of candidate slabs, 3 runs (at most 128 atoms): from 2.6 min (1 face) to 11 min (14 faces) on 16 vCPUs (AMD EPYC), summing to 17 min.", "r²SCAN relaxation in a fixed cell, 8 runs (cell with vacuum): from 30 s (44 atoms, 6 k-points, 5 steps) to 2.6 min (66 atoms, 24 k-points, 6 steps) on 16 vCPUs (AMD EPYC), summing to 12 min.", "r²SCAN single point, 12 runs: from 14 s (22 atoms, 32 k-points) to 2.8 min (66 atoms, 48 k-points, cell with vacuum) on 16 vCPUs (AMD EPYC), summing to 13 min.", "r²SCAN single point with band energies, 2 runs: 14 s (22 atoms, 40 k-points, bands at 1 k-point) and 83 s (66 atoms, 8 k-points, bands at 17 k-points, cell with vacuum) on 16 vCPUs (AMD EPYC).", "r²SCAN single point with band energies (22 atoms, 18 k-points, bands at 1 k-point): 14 s on 4 vCPUs (AMD EPYC).", "HSE06 single point with band energies (22 atoms, 40 k-points, bands at 4 k-points): 53 s on 32 vCPUs (AMD EPYC).", "HSE06 single point, 3 runs (44 atoms, cell with vacuum): from 87 s (4 k-points) to 3.1 min (6 k-points) on 16 vCPUs (AMD EPYC), summing to 7.4 min.", "Together these used 14 vCPU-hours.", "These runs were for 3 cuts of its faces together."]}}